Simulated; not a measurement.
{"formula": "HoMoO4Cl", "space_group": "C2/m", "property": "phonon spectrum", "method": {"name": "harmonic phonons by finite displacements in r²SCAN", "program": "Our DFT code for the forces and phonopy 4.13 for the interpolation, with our own scripts for the force constants and sums", "known_error": "In our tests of r²SCAN on insulators without moments, the highest optical frequency at Γ, without any longitudinal shift, was typically 1.3% from the measured one (91 crystals) and the entropy at 298 K 1.2% (62), with nine in ten within about 6 and 4%, but one soft polar mode was 30% too low."}, "notes": ["The force constants are from frozen waves at 6 distinct wavevectors, on a superlattice that is at least 12 Å across.", "The LO–TO splitting is from Born charges and ε∞ found by perturbation theory in our DFT code with r²SCAN.", "The optical frequencies at Γ are without the shift of the longitudinal modes.", "The sums over the modes are given whether or not the crystal survives to each temperature, and leave out anharmonicity and thermal expansion.", "The sums also lack the part of the 4f electrons that are held in the core.", "An instability between the calculated wavevectors could be missed, as could a weak one to a uniform strain.", "The Debye temperature is that of a Debye spectrum with the same mean frequency, and can lie far from the usual one, which rests on the sound waves.", "Wavevectors q are in the reciprocal axes of the conventional cell.", "Our tests of these vibrations against measurement had no crystal with a partly filled 4f shell in the core.", "The remaining notes are on the crystal's structure and ground state.", "Ho is calculated as trivalent, with its 4f electrons held in the core, so their moment and levels are left out. Its PAW file is pslibrary's, regenerated with an added f projector that was set by agreement with VASP.", "The gap in r²SCAN is usually too narrow, but the 4f levels that are left out, above all Pr's and Tb's, can really lie inside a wide gap, and make the real one narrower still."], "caution": "Some of these results are doubtful; see the notes after them.", "structure": {"cell": {"a": 10.189, "b": 7.191, "c": 6.801, "beta": 107.34}, "sites": [["Ho", "4i", 0.2229, 0, 0.1104], ["Mo", "4i", 0.3625, 0, 0.7314], ["O", "4i", 0.2955, 0, 0.4644], ["O", "4i", 0.4576, 0, 0.1996], ["O", "8j", 0.2003, 0.3098, 0.1533], ["Cl", "4i", 0.0091, 0, 0.764]], "relaxed_in": "r²SCAN", "starting_structure": "a calculated one from the Materials Project"}, "values": {"has_imaginary_modes": false, "highest_frequency_cm-1": 1005, "optical_frequencies_at_gamma_cm-1": [55, 74, 90, 91, 106, 110, 120, 131, 132, 150, 157, 166, 179, 184, 187, 218, 223, 225, 231, 236, 240, 267, 286, 295, 309, 329, 338, 342, 363, 402, 402, 772, 823, 827, 841, 871, 913, 963, 971], "highest_longitudinal_frequency_at_gamma_cm-1": 1004, "frequencies_at_zone_boundary_cm-1": {"q = (1, 0, 0)": [35, 47, 60, 61, 79, 84, 101, 106, 116, 125, 144, 147, 151, 160, 161, 170, 180, 207, 219, 224, 226, 241, 246, 247, 272, 281, 287, 309, 317, 337, 341, 364, 392, 431, 772, 823, 862, 863, 883, 941, 966, 967], "q = (0, 0, 1/2)": [36, 54, 55, 71, 82, 85, 94, 105, 112, 121, 139, 153, 156, 163, 169, 173, 182, 183, 191, 220, 231, 233, 243, 244, 282, 283, 311, 320, 320, 339, 351, 358, 403, 412, 772, 822, 832, 843, 866, 953, 975, 1002], "q = (1, 0, 1/2)": [50, 50, 75, 78, 93, 96, 99, 108, 123, 123, 136, 142, 155, 169, 170, 187, 190, 195, 200, 219, 221, 226, 231, 247, 281, 298, 301, 311, 317, 318, 363, 369, 391, 415, 773, 815, 821, 855, 920, 929, 967, 983], "q = (1/2, 1/2, 0)": [51, 52, 71, 78, 86, 100, 105, 112, 119, 125, 137, 143, 154, 157, 172, 174, 181, 186, 203, 215, 227, 246, 246, 250, 289, 290, 295, 299, 321, 325, 349, 363, 394, 411, 808, 834, 848, 856, 867, 950, 968, 969], "q = (1/2, 1/2, 1/2)": [62, 76, 83, 83, 96, 96, 103, 104, 128, 129, 129, 147, 160, 166, 167, 185, 187, 188, 199, 204, 216, 227, 246, 247, 290, 292, 304, 309, 325, 335, 355, 363, 391, 405, 798, 801, 836, 855, 905, 931, 968, 985]}, "dispersion_cm-1": {"(ζ, 0, 0)": {"ζ = 0": [0, 0, 0, 55, 74, 90, 91, 106, 110, 120, 131, 133, 150, 166, 179, 184, 187, 196, 218, 225, 231, 236, 240, 251, 267, 294, 295, 309, 329, 338, 347, 363, 402, 402, 772, 823, 841, 858, 871, 957, 971, 984], "ζ = 1/2*": [15, 43, 59, 75, 78, 84, 94, 106, 107, 122, 136, 146, 147, 154, 169, 181, 189, 195, 201, 223, 233, 240, 242, 259, 269, 288, 291, 315, 321, 340, 342, 363, 392, 419, 772, 823, 849, 865, 873, 956, 965, 975], "ζ = 1": [35, 47, 60, 61, 79, 84, 101, 106, 116, 125, 144, 147, 151, 160, 161, 170, 180, 207, 219, 224, 226, 241, 246, 247, 272, 281, 287, 309, 317, 337, 341, 364, 392, 431, 772, 823, 862, 863, 883, 941, 966, 967]}, "(0, ζ, 0)": {"ζ = 0": [0, 0, 0, 55, 78, 90, 91, 106, 110, 120, 132, 133, 157, 166, 178, 179, 184, 187, 218, 223, 225, 231, 240, 250, 271, 286, 295, 309, 330, 338, 342, 363, 402, 402, 823, 827, 841, 871, 891, 913, 963, 971], "ζ = 1/2*": [38, 42, 68, 78, 88, 98, 107, 110, 118, 124, 139, 140, 157, 163, 169, 172, 180, 196, 211, 212, 234, 238, 240, 252, 283, 289, 292, 304, 322, 332, 342, 363, 395, 412, 805, 834, 847, 866, 891, 929, 963, 969], "ζ = 1": [35, 47, 60, 61, 79, 84, 101, 106, 116, 125, 144, 147, 151, 160, 161, 170, 180, 207, 219, 224, 226, 241, 246, 247, 272, 281, 287, 309, 317, 337, 341, 364, 392, 431, 772, 823, 862, 863, 883, 941, 966, 967]}, "(0, 0, ζ)": {"ζ = 0": [0, 0, 0, 55, 74, 90, 91, 106, 110, 120, 131, 139, 150, 157, 166, 184, 187, 205, 218, 225, 231, 236, 240, 247, 267, 295, 296, 309, 329, 338, 344, 363, 402, 415, 772, 823, 834, 841, 871, 958, 971, 1003], "ζ = 1/4*": [22, 34, 55, 64, 73, 87, 94, 98, 109, 116, 137, 153, 157, 158, 166, 174, 185, 198, 207, 219, 228, 238, 238, 248, 270, 295, 300, 322, 325, 340, 340, 363, 402, 414, 772, 822, 833, 842, 869, 956, 973, 1002], "ζ = 1/2": [36, 54, 55, 71, 82, 85, 94, 105, 112, 121, 139, 153, 156, 163, 169, 173, 182, 183, 191, 220, 231, 233, 243, 244, 282, 283, 311, 320, 320, 339, 351, 358, 403, 412, 772, 822, 832, 843, 866, 953, 975, 1002]}}, "density_of_states": {"bin_width_cm-1": 100, "percent_of_modes": [15, 28, 20, 15, 3, 0, 0, 2, 9, 8, 0]}, "mean_frequency_cm-1": 333, "mean_frequency_by_element_cm-1": {"Ho": 125, "Mo": 306, "O": 434, "Cl": 168}, "debye_temperature_of_the_mean_frequency_K": 639, "widest_gap_cm-1": 340, "branch_groups": [{"branches": 32, "range_cm-1": [0, 370], "kinetic_energy_percent": {"O": 48, "Cl": 19, "Ho": 19, "Mo": 14}}, {"branches": 2, "range_cm-1": [390, 431], "kinetic_energy_percent": {"O": 84, "Mo": 13}}, {"branches": 8, "range_cm-1": [771, 1005], "kinetic_energy_percent": {"O": 86, "Mo": 14}}], "zero_point_energy_meV_per_atom": 62.0, "vibrational_free_energy_meV_per_atom": {"50 K": 62, "100 K": 59, "200 K": 45, "298 K": 24, "600 K": -80, "1000 K": -273}, "vibrational_entropy_J_per_K_mol_atoms": {"50 K": 2.5, "100 K": 7.9, "200 K": 17.6, "298 K": 24.9, "600 K": 40.0, "1000 K": 52.1}, "isochoric_heat_capacity_J_per_K_mol_atoms": {"50 K": 4.9, "100 K": 11.0, "200 K": 16.9, "298 K": 19.6, "600 K": 23.0, "1000 K": 24.2}, "isochoric_specific_heat_at_298_K_J_per_g_K": 0.381, "mean_on_site_force_constant_N_per_m": {"Ho": 189, "Mo": 972, "O": 264, "Cl": 71}, "rms_displacement_along_one_axis_at_298_K_Å": null, "rms_displacement_along_one_axis_at_0_K_Å": null, "rms_displacement_by_axis_at_298_K_Å": null}, "ground_state": {"method": "r²SCAN", "program": "our DFT code", "energy_above_hull_meV_per_atom": 0, "magnetic_order_without_4f_moments": "none"}, "notes_on_the_results": {"notes": ["No mode is imaginary at the wavevectors that were calculated. Between them the interpolation dips to 6i cm⁻¹ in a few modes, which is probably its own error.", "The zone's boundary is listed only where a wave doubles the cell. The softest mode there has 43% of its kinetic energy on Ho, 34% on Mo and 23% on O, and moves the atoms mostly along b. O moves furthest.", "The displacements are unsettled and may be far off, and the sums at 50 to 200 K are less sure than the rest, since they rest on the longest waves, which the interpolation makes too soft.", "The dispersion's lines are in the reciprocal axes of the conventional cell, and run from Γ up to the wave that doubles the primitive cell. A point with * is interpolated, which is least sure for the lowest branches, and can make a real mode imaginary. At ζ = 0 the longitudinal modes have their shift for that direction. Here the interpolation may well make the lowest modes too soft."]}, "run_times": {"this_property": ["Our DFT code, r²SCAN single point (14 atoms, 96 k-points): 16 s on 4 vCPUs (AMD EPYC).", "Our DFT code, r²SCAN single point, 107 runs: from 8 s (14 atoms, 96 k-points) to 28 s (28 atoms, 48 k-points) on 16 vCPUs (AMD EPYC), summing to 35 min.", "Our DFT code, r²SCAN DFPT permittivity and Born charges with their ground state (14 atoms, 48 k-points): 89 s on 16 vCPUs (AMD EPYC).", "phonopy, phonon spectrum and thermal properties from given force constants (14 atoms): 4 s on 4 vCPUs (AMD EPYC).", "phonopy, phonon density of states from given force constants (14 atoms): 3 s on 4 vCPUs (AMD EPYC).", "phonopy, phonon dispersion from given force constants (14 atoms): 2 s on 4 vCPUs (AMD EPYC).", "Together these used 9.7 vCPU-hours."]}}